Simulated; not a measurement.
{"formula": "Sc12NbC7", "space_group": "R-3", "property": "plasma frequency and Fermi velocity", "method": {"name": "r²SCAN", "program": "The DFT code and BoltzTraP2 26.3.1", "known_error": "In our tests on 28 metals, its plasma frequencies missed the measured ones by 13% in the median and were mostly too high, most of all in the magnets Fe and FeSn, at 1.7 and 2.6 times the measured."}, "notes": ["BoltzTraP2 interpolated the bands from 2410 irreducible k-points. The sums over the Fermi surface are at 300 K, without spin–orbit coupling. The plasma frequency is Drude's, unscreened. All electrons are taken to have one mean free path λ, which isn't calculated. Correlations that make electrons heavier are left out."], "structure": {"cell": {"a": 11.9, "c": 8.09}, "sites": [["Sc", "18f", 0.0298, 0.4425, 0.6577], ["Sc", "18f", 0.049, 0.8814, 0.3259], ["Nb", "3a", 0, 0, 0], ["C", "3b", 0, 0, 0.5], ["C", "18f", 0.0497, 0.8712, 0.8376]], "relaxed_in": "r²SCAN", "starting_structure": "a calculated one from the Alexandria database"}, "values": {"plasma_frequency_eV": 1.61, "rms_fermi_velocity_1e5_m_per_s": 1.78, "resistivity_times_mean_free_path_1e-16_ohm_m2": 37.8, "lowest_plasma_frequency_eV": 1.53, "highest_plasma_frequency_eV": 1.65, "resistivity_times_mean_free_path_along_best_axis_1e-16_ohm_m2": 36.6, "resistivity_times_mean_free_path_along_worst_axis_1e-16_ohm_m2": 40.3}, "ground_state": {"method": "r²SCAN", "program": "dft", "energy_above_hull_meV_per_atom": 29, "magnetic_order": "none"}, "notes_on_the_results": {"notes": ["The plasma frequency is 1.65 eV in the ab plane and 1.53 along c, with a root mean square of 1.61. On their own k-mesh, these sums have 0.52 states per eV and atom at the Fermi level.", "The resistivity times λ is 36.6 × 10⁻¹⁶ Ω m² in the ab plane and 40.3 along c, with a harmonic mean of 37.8."]}, "run_times": {"this_property": ["r²SCAN single point with band energies, 10 runs (20 atoms, 162 k-points): from 7 s (bands at 44 k-points) to 1.7 min (bands at 1,205 k-points) on 16 vCPUs (AMD EPYC), summing to 9.4 min.", "BoltzTraP2, band interpolation and Boltzmann transport, 5 runs (20 atoms, 6 bands): from 4 s (44 irreducible k-points) to 35 s (2,410 irreducible k-points) on 4 vCPUs (AMD EPYC), summing to 55 s.", "Together these used 2.6 vCPU-hours."]}}